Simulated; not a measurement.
{"stack_from_the_bottom_up": "Mo(110) | about 45 O atoms per nm² | Mo(110)", "subject": "The electrical resistance and the adhesion of a join that holds foreign atoms, such as an etch, a precursor or the air leaves, as at the floor of a via in a chip's wiring.", "series": ["Conductors on both sides of about 45 O atoms per nm² (what changes is the conductor)", "Mo(110) | about 45 O atoms per nm² | another conductor (what changes is that conductor, and with it the match of the lattices)", "O between two crystals of Mo(110) (what changes is its amount)"], "method": {"structure": "Plane-wave PAW r²SCAN in our DFT code, at 0 K, with a smooth cutoff centred on 540 eV and no spin–orbit coupling. The slab has 110 atoms and 56 Å², with vacuum beyond it and a dipole correction. Its crystals share one plane lattice, at which each bulk was relaxed along the normal. Each lead's outer planes keep that bulk's spacing, and the upper ones move as one block. The rest was relaxed with 14 k-points in the plane and 0.2 eV of Gaussian smearing, with spin. The candidate forms were ranked without spin, and only the lowest few were tried with it.", "search": "The learned potentials PET-MAD-XS and PET-MAD proposed forms, in 2,880 relaxations and short anneals. Those varied each crystal's translation and twin, the foreign atoms' places, and the number of each lead's atoms at its face (by whole formula units), which come from or go to its bulk. The first, independent searches ended 0.13, 0.20, 0.35 and 0.41 J/m² over PET-MAD's lowest, and others went on from their forms, so a lower one may well exist. r²SCAN relaxed 12 forms, and the lowest that kept both leads' crystals whole is given. The faces, their orientation and the repeat were chosen, and the foreign atoms were kept at the join and from forming a gas's molecules, so their loss wasn't tried.", "resistance": "Landauer transmission at zero bias between two semi-infinite perfect crystals, from plane-wave PAW DFT in our DFT code, in r²SCAN, PBEsol and LDA, all on one structure. The junction's potential comes from a slab of 190 atoms, with about 15 Å or more of each crystal, k-points that span 38 Å or more, a Gaussian smearing of 0.1 eV and no search for lower electronic states. Each crystal's potential comes from a bulk run of its own. The plane waves fade out smoothly around 540 eV in r²SCAN, 510 eV in PBEsol and 540 eV in LDA. The conductance per area, G, is averaged over the electrons' energies at 300 K, with the atoms at rest, and is summed over 100 inequivalent k-points in r²SCAN, on a fixed mesh of 14×14. With G₁ and G₂ the perfect crystals' ballistic conductances, the specific resistance is 1/G − (1/G₁ + 1/G₂)/2, a formula that takes the arriving electrons' directions to be randomised. G is both spins' sum, as if they mixed freely in the crystals. 1 fΩ m² is 10⁻¹⁵ Ω m².", "adhesion": "The work of separation is the least that was found for a cut at the join, with the foreign atoms free to take any place on either face, so a fast crack may need more. The leads' atoms only relax after each such move, though that can rebuild a face. None comes from or goes to the bulk on parting, so the faces keep any vacancies of the join. The potentials relaxed 697 partings, and r²SCAN their best 6. Those came from two independent searches, whose works differed by 0.23 J/m² (25.0%). They tried other places for the foreign atoms only in cuts that ran among them or within about a plane of the nearest, though then from any depth, and only relaxed the other cuts. Each half keeps the stack's plane lattice, and was shaken and relaxed by r²SCAN, with no other search for reconstructions. The energies are single points with 32 k-points and 0.15 eV of smearing, extrapolated to none, each with a search for lower electronic states, which tries other magnetic orders in r²SCAN only. PBEsol and RPBE use r²SCAN's structures, scaled evenly to their own mean volume of the two leads."}, "checks_and_errors": {"resistance": "This method missed its lab check. On sharp joins of 27 pairs of elemental metals, the main method differed from the resistances measured in cold, mostly sputtered multilayers by a factor of 1.8 on average, with 16 too high, and several off by over threefold. A magnet counted by a quarter of the sum of its two spins' resistances. Without the 4 pairs that mix most in those samples the mean factor was 1.6. Where two pairs' measurements differ by over 75%, it ordered them rightly 83% of the time. Through a layer of h-BN it was many orders of magnitude under the one measurement, whose transferred sheet may not have been in clean contact. We found no usable measurement for a conducting liner, a residue or a compound's join. As a second code, SIESTA with TBtrans repeated 88 of our smaller junctions in PBEsol, on the same structures and by the same formula. Of those, 53 had a liner or residue, and 81 were drawn at random. It gave no result on 2 more. It hadn't finished 2 more. Our DFT code's whole resistance differed from SIESTA's by a median 1.9%, and by at most 17%.", "adhesion": "Works of adhesion missed our lab check, on 12 similar pairs, nearly all with Cu. Clean cells at 0 K differed from the measurements, most of which were made hot, by 99% of their size on average (10 too high).", "our_tests_of_these_stacks": "In 12 stacks, longer leads with refined k-points moved the resistance by under 4%, but by 9% through graphene. In eight, denser k-points moved the work by under 1%. The structure is far less sure. Nearly tied forms have differed twofold in resistance. In ten such joins a repeat of 1.6 to 2 times the area, with nearly the same amount, changed the resistance by a median 11% and by up to 33%. It changed the work by a median 11% and by up to 43%, except that the weakest join's doubled. Those changes include any misses of the searches. In 12 drawn at random, a search of twice the effort from another seed ended over 0.01 J/m² lower twice and higher twice, by up to 0.09 J/m² (about 4% of a typical work). ", "limits": "A join with foreign atoms is in the lowest form that was found with the conductors' faces free to rearrange, and not as a process would leave it. Leads of one conductor are aligned or twinned, so their clean join has no ordinary grain boundary and little or no resistance, whereas two conductors' has its own. The repeat is too small for wide islands. Semilocal functionals can make an oxide or a halide conduct too well."}, "layers_in_r²SCAN": {"lower Mo": {"crystal": "bcc", "surface_cells": 8, "principal_strains_in_the_plane_percent": [0.0, 0.0], "strain_along_the_normal_percent": 0.0}, "O": {"atoms": {"O": 25}, "atoms_per_nm2": 44.5, "range_of_their_heights_A": 7.18}, "upper Mo": {"crystal": "bcc", "surface_cells": 8, "principal_strains_in_the_plane_percent": [0.0, 0.0], "strain_along_the_normal_percent": 0.0, "least_angle_between_its_closest_rows_and_those_of_the_crystal_below_deg": 0}, "the_conductor's_atoms_at_the_join_beyond_two_perfect_faces": 5}, "resistance": {"by_method": {"r²SCAN": {"specific_resistance_fOhm_m2": 12.3, "conductance_per_fOhm_m2": 0.0761, "perfect_crystal's_ballistic_conductance_per_fOhm_m2": 1.16, "percent_of_channels_reflected": 93.4, "specific_resistance_by_spin_fOhm_m2": {"up": 15.8, "down": 49.0}, "change_in_the_resistance_on_every_other_k_point_percent": 0.1}, "PBEsol": {"specific_resistance_fOhm_m2": 6.35, "conductance_per_fOhm_m2": 0.1392, "perfect_crystal's_ballistic_conductance_per_fOhm_m2": 1.19, "percent_of_channels_reflected": 88.3, "specific_resistance_by_spin_fOhm_m2": {"up": 12.6, "down": 12.6}, "change_in_the_resistance_on_every_other_k_point_percent": 0.3}, "LDA": {"specific_resistance_fOhm_m2": 6.26, "conductance_per_fOhm_m2": 0.1411, "perfect_crystal's_ballistic_conductance_per_fOhm_m2": 1.21, "percent_of_channels_reflected": 88.3, "specific_resistance_by_spin_fOhm_m2": {"up": 12.5, "down": 12.5}, "change_in_the_resistance_on_every_other_k_point_percent": 0.1}}, "range_across_methods_as_percent_of_their_mean": 72.6, "what_it_adds_to_a_via_of_10_by_10_nm_in_r²SCAN_ohm": 123, "spin": "r²SCAN's resistance is with spin, and with moments of up to 1.0 μB at or near the join. Without spin the same structure has 7.77 fΩ m² (37% less). PBEsol and LDA lost those moments, which may be an artefact of r²SCAN, so the value without spin is the one to compare across methods.", "r²SCAN_without_spin": {"specific_resistance_fOhm_m2": 7.77, "conductance_per_fOhm_m2": 0.1158, "perfect_crystal's_ballistic_conductance_per_fOhm_m2": 1.16, "percent_of_channels_reflected": 90.0, "change_in_the_resistance_on_every_other_k_point_percent": 0.3}}, "adhesion": {"the weakest cut": {"work_of_separation_J_m2": {"r²SCAN": 0.92, "PBEsol": 0.81, "RPBE": -0.04}, "O_atoms_on_each_half": {"lower": 8, "upper": 17}, "outer_layers_of_each_relaxed_half_ending_at_its_face": {"lower": "8 Mo / 8 Mo / 8 O", "upper": "8 O + 5 Mo (over 2.0 Å) / 1 O"}, "work_functions_of_the_parted_faces_in_r²SCAN_eV": {"lower half": 6.71, "upper half": 5.75}}}, "other_low_forms": [{"r²SCAN_energy_over_the_given_form_J_m2": 0.039, "r²SCAN_specific_resistance_fOhm_m2": 8.64}, {"r²SCAN_energy_over_the_given_form_J_m2": 0.076, "the_conductor's_atoms_at_the_join_beyond_two_perfect_faces": 4, "r²SCAN_specific_resistance_fOhm_m2": 15.0}], "with_copper_for_comparison": {"Cu(111) | about 45 O atoms per nm² | Cu(111)": {"specific_resistance_fOhm_m2": {"r²SCAN": 25.1, "PBEsol": 12.0, "LDA": 11.5}, "work_of_separation_J_m2": {"r²SCAN": 0.93, "PBEsol": 0.71, "RPBE": 0.34}, "notes": ["On parting, 4 Cu of the leads moved by over 1 Å (up to 1.6), and the work includes whatever that rebuilding gains.", "r²SCAN's resistance is with spin, and with moments of up to 0.6 μB at or near the join. Without spin the same structure has 12.2 fΩ m² (51% less). PBEsol kept moments too, so the value without spin needn't be the truer one."]}}, "bonds_and_charges_in_r²SCAN": {"O": {"its_atoms": {"O": {"atoms": 25, "mean_bader_charge_e": -1.11, "mean_hirshfeld_moment_muB": 0.0}}, "their_neighbours": {"O-O": {"shortest_A": 2.55}, "O-Mo": {"shortest_A": 1.77, "within_2.53_A": {"for_each_atom": 3.4, "mean_A": 2.08}}}, "the_leads'_atoms_within_its_range_of_heights": {"Mo": {"atoms": 13, "mean_bader_charge_e": 1.52, "mean_hirshfeld_moment_muB": 0.06}}, "the_leads'_atoms_that_it_touches_beyond_that_range": {"Mo": {"atoms": 11, "mean_bader_charge_e": 0.66, "mean_hirshfeld_moment_muB": 0.0}}}, "the leads' deeper relaxed planes": {"lower Mo": {"Mo": {"atoms": 13, "mean_bader_charge_e": 0.03, "mean_hirshfeld_moment_muB": 0.0}}, "upper Mo": {"Mo": {"atoms": 16, "mean_bader_charge_e": 0.03, "mean_hirshfeld_moment_muB": 0.0}}}, "net_bader_charge_e_per_nm2": {"O": -49.3}}, "notes": ["From the bottom up, the repeat's layers of atoms around the O are 8 Mo / 8 Mo / 1 O / 7 Mo / 8 O / 3 Mo / 8 O + 1 Mo / 2 Mo / 8 O / 8 Mo / 8 Mo, with 2.2, 1.4, 0.9, 1.3, 1.3, 1.1, 1.0, 1.5, 1.3 and 2.2 Å between their mean heights. One plane there is crossed by no bond of under 3.14 Å between the leads' atoms.", "On parting, 2 Mo of the leads moved by over 1 Å (up to 2.4), and the work includes whatever that rebuilding gains.", "A small or negative work, as in RPBE, is unsure, since these methods have no long-range dispersion and only r²SCAN relaxed the gap. A negative one can mean that the rearranged halves lie lower, or that the faces repel at that gap in that method.", "In PBEsol and LDA: some or all of the moments that the run started with faded.", "The largest moment between the leads is 1.0 μB in r²SCAN, 0.0 μB in PBEsol and 0.0 μB in LDA.", "r²SCAN found moments of up to 1.0 μB in the stack and 0.4 μB in the upper half, counting the slab's far faces.", "RPBE found moments of up to 0.6 μB in the stack, counting the slab's far faces."], "structure": {"about": "The relaxed slab. Its first 16 atoms and its next 16 are perfect crystal, which the lower and the upper lead continue.", "cell_A": [[7.7178, 0.0, 0.0], [2.5726, 7.2764, 0.0], [0.0, 0.0, 41.0]], "atoms_A": [["Mo", 5.145, 3.638, 8.728], ["Mo", 5.145, 6.367, 8.728], ["Mo", 2.573, 1.819, 8.728], ["Mo", 2.573, 4.548, 8.728], ["Mo", 0.0, 0.0, 8.728], ["Mo", 7.718, 2.729, 8.728], ["Mo", 7.718, 5.457, 8.728], ["Mo", 5.145, 0.91, 8.728], ["Mo", 6.432, 4.548, 6.5], ["Mo", 3.859, 0.0, 6.5], ["Mo", 3.859, 2.729, 6.5], ["Mo", 3.859, 5.457, 6.5], ["Mo", 1.286, 0.91, 6.5], ["Mo", 1.286, 3.638, 6.5], ["Mo", 9.004, 6.367, 6.5], ["Mo", 6.432, 1.819, 6.5], ["Mo", 2.038, 2.709, 29.64], ["Mo", 4.611, 7.256, 29.64], ["Mo", 4.611, 4.528, 29.64], ["Mo", 4.611, 1.799, 29.64], ["Mo", 7.183, 6.347, 29.64], ["Mo", 7.183, 3.618, 29.64], ["Mo", 7.183, 0.889, 29.64], ["Mo", 2.038, 5.437, 29.64], ["Mo", 3.324, 3.618, 31.868], ["Mo", 3.324, 0.889, 31.868], ["Mo", 5.897, 5.437, 31.868], ["Mo", 5.897, 2.709, 31.868], ["Mo", 8.47, 7.256, 31.868], ["Mo", 8.47, 4.528, 31.868], ["Mo", 0.752, 1.799, 31.868], ["Mo", 3.324, 6.347, 31.868], ["Mo", 1.492, 3.396, 15.476], ["Mo", 8.996, 6.115, 15.291], ["Mo", 6.517, 1.572, 15.272], ["Mo", 6.52, 4.422, 15.528], ["Mo", 6.594, 7.181, 15.427], ["Mo", 4.006, 2.638, 15.57], ["Mo", 3.977, 5.295, 15.418], ["Mo", 2.604, 1.764, 13.298], ["Mo", 2.617, 4.497, 13.205], ["Mo", 2.659, 7.221, 13.226], ["Mo", 7.67, 2.805, 13.11], ["Mo", 7.739, 5.411, 13.155], ["Mo", 5.125, 0.882, 13.164], ["Mo", 5.168, 3.586, 13.203], ["Mo", 5.188, 6.307, 13.213], ["Mo", 3.85, 2.719, 10.971], ["Mo", 3.862, 5.452, 10.952], ["Mo", 1.287, 0.909, 10.965], ["Mo", 1.303, 3.628, 10.944], ["Mo", 9.016, 6.361, 10.964], ["Mo", 6.431, 1.81, 10.939], ["Mo", 6.407, 4.565, 10.93], ["Mo", 3.859, -0.002, 10.952], ["Mo", 5.849, 0.123, 22.956], ["Mo", 8.357, 4.678, 22.985], ["Mo", 8.351, 1.886, 22.957], ["Mo", 3.243, 6.462, 22.906], ["Mo", 3.305, 3.76, 22.934], ["Mo", 3.215, 1.05, 23.003], ["Mo", 5.781, 5.514, 22.925], ["Mo", 5.807, 2.85, 22.833], ["Mo", 7.16, 0.92, 25.179], ["Mo", 2.023, 5.462, 25.168], ["Mo", 2.006, 2.751, 25.189], ["Mo", 2.021, 0.002, 25.175], ["Mo", 4.595, 4.55, 25.173], ["Mo", 4.598, 1.832, 25.166], ["Mo", 7.154, 6.389, 25.187], ["Mo", 7.157, 3.643, 25.164], ["Mo", 0.752, 1.8, 27.414], ["Mo", 3.322, 6.348, 27.423], ["Mo", 3.328, 3.618, 27.413], ["Mo", 3.322, 0.889, 27.425], ["Mo", 5.898, 5.434, 27.415], ["Mo", 5.895, 2.71, 27.42], ["Mo", 8.469, 7.255, 27.414], ["Mo", 8.468, 4.529, 27.424], ["Mo", 6.708, 1.56, 18.122], ["Mo", 4.773, 4.342, 19.047], ["O", 8.665, 4.87, 19.234], ["Mo", 6.618, 7.198, 20.186], ["O", 5.087, 1.38, 16.749], ["O", 2.96, 0.796, 19.07], ["O", 4.813, 1.293, 21.63], ["O", 6.08, 5.594, 19.361], ["O", 4.877, 4.193, 16.983], ["O", 7.469, 0.481, 21.73], ["O", 7.466, 5.993, 21.711], ["O", 5.822, 2.868, 19.205], ["O", 0.786, 1.616, 14.548], ["Mo", 1.454, 3.458, 20.178], ["O", 4.887, 4.151, 21.568], ["O", 5.73, 0.164, 19.26], ["O", 3.51, 6.142, 18.878], ["O", 2.231, 4.952, 16.665], ["O", 8.398, 2.041, 19.141], ["O", 5.043, 6.9, 21.641], ["O", 7.601, 3.237, 21.613], ["Mo", 1.418, 0.595, 17.884], ["O", 4.845, 6.864, 16.507], ["O", 7.474, 0.296, 16.6], ["O", 3.141, 3.494, 19.351], ["O", 2.365, 2.182, 16.78], ["O", 2.288, 2.32, 21.701], ["O", 7.4, 2.943, 16.648], ["Mo", 9.447, 6.29, 18.135], ["O", 7.517, 5.886, 16.742], ["O", 2.255, 4.919, 21.66]]}, "run_times": ["r²SCAN relaxation of a bulk crystal, in our DFT code (1 atoms): 4 s on 8 vCPUs (AMD EPYC).", "r²SCAN relaxation of the bulk crystals on their common plane lattice, in our DFT code (1 atoms): 11 s on 8 vCPUs (AMD EPYC).", "search for the stack's forms with the learned potentials PET-MAD-XS and PET-MAD, 10 runs (110 to 111 atoms): 1,037 to 5,863 s each on 16 vCPUs (AMD EPYC, Intel Xeon).", "r²SCAN relaxation of the stack, in our DFT code, 15 runs (109 to 112 atoms): 33 to 90 s each on one H200.", "r²SCAN single point of a strained bulk crystal, in our DFT code (1 atoms): 11 s on 8 vCPUs (AMD EPYC).", "r²SCAN single point, in our DFT code, 8 runs (48 to 110 atoms): 30 to 216 s each on one H200.", "search for the weakest cut with the learned potentials PET-MAD-XS and PET-MAD, 2 runs (110 atoms): 326 to 522 s each on 16 vCPUs (AMD EPYC).", "r²SCAN relaxation of one of the parted halves, in our DFT code, 12 runs (46 to 64 atoms): 83 to 317 s each on 16 vCPUs (AMD EPYC).", "PBEsol relaxation of a bulk crystal, in our DFT code (1 atoms): 7 s on 8 vCPUs (AMD EPYC).", "PBEsol single point, in our DFT code, 2 runs (48 to 110 atoms): 14 to 32 s each on one H200.", "RPBE relaxation of a bulk crystal, in our DFT code (1 atoms): 6 s on 8 vCPUs (AMD EPYC).", "RPBE single point, in our DFT code (48 atoms): 20 s on one H100.", "PBEsol single point, in our DFT code (62 atoms): 18 s on one H100.", "RPBE single point, in our DFT code, 2 runs (62 to 110 atoms): 31 to 49 s each on one H200.", "r²SCAN transmission in our DFT code, 3 runs (189 to 190 atoms): 193 to 225 s each on one H200.", "PBEsol transmission in our DFT code (190 atoms): 184 s on one H200.", "LDA transmission in our DFT code (190 atoms): 187 s on one H200.", "r²SCAN transmission in our DFT code (190 atoms): 99 s on one H100."]}